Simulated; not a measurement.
{"formula": "Zr2PTe", "space_group": "R3m", "property": "Bader charges", "method": {"name": "r²SCAN, with Bader's analysis of the density", "program": "our DFT code", "known_error": "In our tests on over 100 crystals, our DFT code's and VASP's mean charges of an element differed by 0.01 e in the median, and by about 0.3 e at most, in perchlorates, where our DFT code's match a calculation with all the electrons."}, "notes": ["Sites are numbered by element in the order of the structure's list, and are given only where an element's atoms differ by 0.05 e or more.", "A Bader charge is not an oxidation state: in a salt it's usually smaller, and in an alloy it also counts how the atoms share the space.", "Our own script averages the atoms' charges, and gives any maximum of the density on a bond between two like atoms of a non-metal or metalloid to those atoms.", "Electrons between the atoms, as in an electride, count as an atom's unless the density has a maximum there.", "The values leave out spin–orbit coupling."], "caution": "The crystal's structure or ground state is in some doubt; see the notes after the results.", "structure": {"cell": {"a": 3.827, "c": 20.384}, "sites": [["Zr", "3a", 0, 0, 0], ["Zr", "3a", 0, 0, 0.2012], ["P", "3a", 0, 0, 0.6002], ["Te", "3a", 0, 0, 0.7691]], "relaxed_in": "r²SCAN", "starting_structure": "a calculated one from the Alexandria database"}, "values": {"mean_charges_e": {"Zr": 1.56, "P": -1.95, "Te": -1.17}, "charges_of_unlike_sites_e": {"Zr1": 1.53, "Zr2": 1.59}, "mean_basin_volumes_Å3": {"Zr": 15.2, "P": 23.6, "Te": 32.2}}, "ground_state": {"method": "r²SCAN", "program": "our DFT code", "energy_above_hull_meV_per_atom": 76, "magnetic_order": "none"}, "notes_on_the_results": {"notes": ["The remaining notes are on the crystal's structure and ground state.", "The crystal lies 76 meV per atom above another structure of this formula, one built by analogy with a form of Zr₂CS, in space group P6_3/mmc."]}, "run_times": {"this_property": ["Our DFT code, r²SCAN single point with Bader charges (4 atoms, 2,916 k-points): 26 s on 4 vCPUs (AMD EPYC)."]}}